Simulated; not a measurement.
{"material": "amorphous SiO₂/largely crystalline HfO₂ with an oxide layer of 75% Y and 25% P", "family": "dipole layers between amorphous silica and largely crystalline hafnia", "design": {"dopant": "P", "codopant": "Y", "share": 75}, "added_cations_1e14_per_cm2": {"P": 1.81, "Y": 5.44}, "method": "Learned potentials made this structure. NEP89 quenched the two films, and PET-MAD relaxed them, and then, with every mass set to 25 u, melted the middle of the stack at 5000 K, held it at 3200 K for 4.5 ps, cooled it to 1400 K in 9 ps and then to 100 K, and relaxed it. r²SCAN at 500 eV (PAW, Γ point, dipole correction) then relaxed it for up to 12 steps, towards 0.12 eV/Å. Atoms tagged 0 stayed where the potentials put them, and those tagged 2 moved as one body. The undoped stacks' and crystalline oxides' values were calculated beforehand in the DFT code, with the same PAW files. A threshold shift is the vacuum step of a blank, which is the same stack with a layer of HfO₂, less this stack's. In trials with P alone, no chain of bonds joined the silica to the hafnia in 3 of 16 cells. The shift of such a cell is that of two separate faces with the oxide between them, and not of a bonded gate stack.", "check_against_measurements": "This method missed its check: for six elements, differences between mean shifts were 0.32 V off, where 0.25 was allowed and predicting no change gives 0.44. That supports a large change's direction, and not its size. The other quantities are unchecked. No measured shift was compared for P. Measured with Y alone, in other stacks: −0.14 V for 0.1 nm of its oxide, and −0.22 V for 0.7 nm (Zheng et al., IEEE Transactions on Electron Devices, 2022).", "limits": "There is no silicon channel, gate metal or fixed charge, and the layer was put at the interface by hand. The potentials have no explicit long-range electrostatics. PET-MAD's energies favour large dipoles more than r²SCAN's do, so it probably exaggerates differences between layers. The slab's free faces can set its gap. The melt's height is fixed by an assumed volume for each oxide, which the added thickness mostly repeats.", "note": "This is one small glass. Its step scatters from glass to glass by 0.6 to 1.2 V, depending on the layer, so only the mean of many is a prediction. A state's shares are as the DFT code divides it among the atoms, and another division would give other shares.", "zero_of_the_shifts": "The blank only adds HfO₂ to HfO₂, which should shift nothing, yet its vacuum step lies 0.26 ± 0.05 V from that of the stack with no layer, for an unknown cause. So the zero of these shifts is unsure by about that much, and those from the blank were mostly more negative than the measured ones.", "threshold_shift_of_all_cells_V": {"mean": -0.339, "standard_error": 0.076, "cells": 128, "mean_from_the_stack_with_no_layer": -0.074}, "r2SCAN": {"vacuum_step_hafnia_less_silica_eV": -0.239, "slab_gap_eV": 4.007, "highest_filled_state_shares": {"O": 0.94, "Si": 0.01, "Hf": 0.04, "Y": 0.02, "P": 0.0}, "lowest_empty_state_shares": {"O": 0.65, "Si": 0.31, "Hf": 0.0, "Y": 0.03, "P": 0.0}, "threshold_shift_V": -1.32, "largest_force_left_eV_per_angstrom": 0.053, "dopants": {"P": {"effective_coordination_number": 3.96, "oxygen_bond_angstrom": 1.539, "share_of_its_oxygens_on_Si": 0.25, "share_of_its_oxygens_on_Hf": 0.12}, "Y": {"effective_coordination_number": 4.83, "oxygen_bond_angstrom": 2.234, "share_of_its_oxygens_on_Si": 0.54, "share_of_its_oxygens_on_Hf": 0.38}}, "Si_O_Si_bridges": 40, "oxygens_on_one_Si": 16, "O_O_bonds": 0}, "structure_from_the_learned_potentials": {"cell_angstrom": [10.5, 10.5, 30.0], "elements": "O O Si O O O O Si Si O O Si O O O Si O O Si Si Si O O Si O O O Si O O Si Si O O O O O Si Si O O O Si Si O O Si O O Si O O O O O O O O O Si O Si Si O O O O Si Si O O Si O Hf O Hf O Hf Hf O O Hf Hf O O O O Hf O O O O O O O Hf O Hf O Hf O Hf O O Hf O O Hf O O O Hf O Hf O O O O O Hf O O O Hf O O O O Hf Hf O Hf Hf Hf O O O Hf O O O O O Hf O O Y O O Y Y O O Y P O Y Y O O O O O O P O", "tags": "0111010001010011100100100000110011000100101011101110101000011010111101111122111211212222112221121111121221112222222211111211121212211212222112221111111111111111111111", "positions_angstrom": [[2.293, 9.936, 7.442], [7.6, 0.869, 10.574], [5.72, 1.509, 14.95], [2.881, 5.113, 11.341], [10.026, 10.475, 7.647], [5.83, 10.301, 14.916], [7.614, 9.796, 6.338], [3.198, 8.731, 6.848], [0.568, 2.601, 8.915], [8.194, 3.475, 11.574], [9.346, 1.275, 5.55], [4.651, 8.967, 11.234], [1.461, 1.271, 8.923], [9.196, 4.045, 5.682], [3.657, 4.998, 14.031], [6.667, 6.825, 9.864], [6.8, 4.959, 16.409], [6.15, 9.936, 8.494], [1.002, 10.329, 8.342], [7.715, 4.999, 11.907], [3.392, 6.002, 7.724], [3.493, 7.612, 8.0], [9.006, 6.022, 11.944], [0.441, 7.893, 6.047], [5.853, 1.203, 6.532], [0.282, 7.858, 7.689], [1.754, 5.787, 7.79], [6.083, 5.442, 6.989], [8.187, 7.514, 10.041], [5.018, 0.013, 10.713], [0.398, 6.431, 8.499], [9.341, 2.633, 6.471], [6.628, 5.554, 10.87], [3.681, 2.743, 10.608], [2.081, 8.043, 5.775], [0.166, 2.857, 7.373], [4.703, 9.292, 6.366], [3.03, 4.088, 10.035], [6.062, 10.117, 6.877], [10.09, 9.16, 5.466], [2.109, 3.197, 13.075], [6.029, 2.026, 8.993], [0.248, 6.386, 14.557], [9.2, 10.286, 6.242], [1.026, 9.42, 9.675], [1.48, 3.781, 9.535], [1.414, 9.22, 11.216], [9.614, 5.577, 7.904], [9.796, 0.397, 15.608], [2.451, 4.798, 12.914], [9.784, 2.298, 9.9], [6.267, 6.156, 8.432], [6.885, 2.101, 14.043], [4.55, 5.86, 6.523], [3.031, 8.703, 11.193], [10.116, 6.56, 5.536], [7.469, 5.895, 6.216], [5.995, 3.833, 6.993], [8.076, 2.392, 7.451], [6.236, 0.582, 9.708], [1.448, 10.425, 12.279], [9.087, 5.544, 6.327], [8.75, 1.958, 11.117], [3.85, 4.76, 8.694], [10.426, 8.416, 11.638], [10.402, 7.908, 14.229], [5.536, 7.88, 10.426], [9.55, 7.177, 10.947], [6.465, 2.39, 7.475], [9.344, 1.432, 12.522], [0.261, 6.535, 10.066], [1.296, 5.523, 17.218], [9.981, 6.868, 20.186], [8.314, 0.482, 20.364], [4.683, 0.411, 22.524], [8.175, 1.672, 24.103], [2.889, 9.676, 20.882], [1.276, 5.604, 20.394], [3.174, 3.141, 18.805], [6.421, 2.824, 24.532], [2.551, 4.51, 17.133], [6.362, 8.389, 19.32], [9.921, 4.258, 23.001], [10.095, 1.655, 20.372], [4.682, 5.66, 22.519], [9.928, 0.382, 24.478], [1.172, 0.416, 22.52], [4.677, 6.92, 24.1], [3.119, 4.405, 20.834], [9.874, 9.673, 20.888], [9.931, 8.073, 24.53], [8.178, 8.388, 22.717], [4.68, 8.387, 22.712], [8.157, 9.554, 18.914], [6.017, 7.804, 14.732], [4.676, 1.673, 24.103], [6.456, 7.144, 20.849], [4.737, 5.716, 20.348], [6.44, 10.025, 20.829], [8.597, 5.772, 16.986], [7.872, 2.03, 19.139], [1.173, 1.673, 24.102], [4.854, 7.11, 18.812], [1.172, 3.14, 22.711], [1.174, 6.924, 24.097], [4.743, 9.669, 18.911], [2.699, 1.558, 20.08], [9.787, 3.212, 19.066], [6.432, 0.382, 24.475], [4.675, 3.134, 22.708], [2.924, 5.631, 24.463], [9.928, 9.51, 23.004], [8.171, 5.666, 22.52], [2.924, 4.254, 22.998], [8.172, 3.139, 22.713], [1.166, 5.664, 22.517], [9.425, 5.466, 14.984], [1.243, 3.841, 19.332], [6.459, 4.561, 20.871], [9.793, 8.31, 18.802], [0.014, 1.724, 17.715], [2.925, 8.07, 24.529], [5.157, 2.055, 19.323], [4.513, 0.51, 20.35], [9.752, 4.435, 20.825], [6.426, 5.631, 24.476], [2.895, 6.851, 20.621], [6.425, 8.072, 24.534], [6.41, 3.152, 18.095], [6.431, 9.506, 23.006], [8.183, 0.415, 22.522], [1.134, 0.309, 20.383], [8.066, 5.778, 20.394], [6.424, 4.257, 23.003], [7.59, 9.294, 13.4], [9.923, 2.824, 24.53], [2.925, 0.381, 24.471], [8.177, 6.92, 24.104], [2.924, 2.822, 24.528], [7.14, 4.894, 13.395], [9.607, 7.502, 17.045], [1.177, 8.39, 22.706], [9.922, 5.632, 24.473], [2.928, 9.506, 23.004], [5.092, 9.078, 12.824], [5.817, 2.141, 16.451], [2.968, 8.268, 19.048], [8.128, 4.477, 18.665], [10.334, 4.776, 17.481], [3.163, 1.543, 12.266], [9.78, 9.844, 13.651], [7.768, 6.976, 18.655], [4.232, 1.766, 14.263], [2.668, 3.016, 15.484], [6.208, 9.117, 13.986], [1.114, 5.655, 13.323], [8.675, 3.209, 14.114], [5.649, 5.646, 14.758], [1.312, 6.291, 15.802], [8.708, 2.61, 16.269], [1.511, 6.562, 18.458], [0.47, 2.548, 15.31], [3.056, 2.005, 17.258], [4.864, 4.406, 18.665], [10.016, 1.766, 16.269], [1.01, 9.448, 18.855]]}, "structure_after_r2SCAN": {"cell_angstrom": [10.5, 10.5, 30.0], "elements": "O O Si O O O O Si Si O O Si O O O Si O O Si Si Si O O Si O O O Si O O Si Si O O O O O Si Si O O O Si Si O O Si O O Si O O O O O O O O O Si O Si Si O O O O Si Si O O Si O Hf O Hf O Hf Hf O O Hf Hf O O O O Hf O O O O O O O Hf O Hf O Hf O Hf O O Hf O O Hf O O O Hf O Hf O O O O O Hf O O O Hf O O O O Hf Hf O Hf Hf Hf O O O Hf O O O O O Hf O O Y O O Y Y O O Y P O Y Y O O O O O O P O", "tags": "0111010001010011100100100000110011000100101011101110101000011010111101111122111211212222112221121111121221112222222211111211121212211212222112221111111111111111111111", "positions_angstrom": [[2.293, 9.936, 7.442], [7.6, 0.795, 10.512], [5.658, 1.218, 14.732], [2.964, 5.029, 11.276], [10.026, 10.475, 7.647], [5.808, 10.025, 14.82], [7.614, 9.796, 6.338], [3.198, 8.731, 6.848], [0.568, 2.601, 8.915], [8.147, 3.382, 11.48], [9.346, 1.275, 5.55], [4.618, 8.895, 11.161], [1.461, 1.271, 8.923], [9.196, 4.045, 5.682], [3.6, 4.739, 13.932], [6.666, 6.787, 9.863], [6.868, 4.556, 16.136], [6.15, 9.936, 8.494], [1.002, 10.329, 8.342], [7.664, 4.892, 11.866], [3.392, 6.002, 7.724], [3.493, 7.612, 8.0], [8.961, 5.907, 11.899], [0.441, 7.893, 6.047], [5.853, 1.203, 6.532], [0.282, 7.858, 7.689], [1.754, 5.787, 7.79], [6.083, 5.442, 6.989], [8.187, 7.452, 10.019], [4.992, -0.034, 10.692], [0.398, 6.431, 8.499], [9.341, 2.633, 6.471], [6.592, 5.51, 10.847], [3.686, 2.643, 10.443], [2.081, 8.043, 5.775], [0.166, 2.857, 7.373], [4.703, 9.292, 6.366], [3.05, 4.027, 9.977], [6.062, 10.117, 6.877], [10.09, 9.16, 5.466], [2.069, 3.018, 12.852], [6.029, 2.026, 8.993], [0.217, 6.124, 14.348], [9.2, 10.286, 6.242], [0.986, 9.397, 9.644], [1.476, 3.78, 9.513], [1.381, 9.127, 11.168], [9.614, 5.577, 7.904], [9.628, -0.021, 15.47], [2.437, 4.62, 12.787], [9.779, 2.256, 9.862], [6.267, 6.156, 8.432], [6.812, 1.791, 13.802], [4.55, 5.86, 6.523], [3.001, 8.642, 11.08], [10.116, 6.56, 5.536], [7.469, 5.895, 6.216], [5.995, 3.833, 6.993], [8.076, 2.392, 7.451], [6.213, 0.57, 9.699], [1.402, 10.306, 12.242], [9.087, 5.544, 6.327], [8.738, 1.882, 11.058], [3.85, 4.76, 8.694], [10.394, 8.33, 11.561], [10.328, 7.645, 14.067], [5.53, 7.853, 10.346], [9.524, 7.065, 10.928], [6.465, 2.39, 7.475], [9.316, 1.319, 12.444], [0.261, 6.455, 10.062], [1.32, 5.113, 16.923], [10.018, 6.36, 19.883], [8.356, -0.018, 20.04], [4.728, -0.128, 22.179], [8.22, 1.134, 23.758], [2.938, 9.172, 20.529], [1.329, 5.123, 20.071], [3.203, 2.661, 18.497], [6.466, 2.285, 24.186], [2.579, 4.107, 16.833], [6.403, 7.915, 18.993], [9.966, 3.72, 22.655], [10.135, 1.145, 20.054], [4.727, 5.122, 22.173], [9.973, -0.156, 24.132], [1.217, -0.122, 22.174], [4.722, 6.382, 23.755], [3.169, 3.902, 20.493], [9.921, 9.149, 20.533], [9.976, 7.535, 24.185], [8.223, 7.85, 22.371], [4.725, 7.849, 22.366], [8.203, 9.085, 18.577], [5.949, 7.54, 14.589], [4.721, 1.134, 23.758], [6.477, 6.65, 20.518], [4.773, 5.24, 20.013], [6.478, 9.513, 20.488], [8.646, 5.344, 16.74], [7.9, 1.564, 18.884], [1.218, 1.135, 23.756], [4.91, 6.635, 18.453], [1.217, 2.602, 22.365], [1.219, 6.385, 23.751], [4.79, 9.207, 18.561], [2.736, 1.061, 19.743], [9.815, 2.736, 18.787], [6.477, -0.156, 24.129], [4.72, 2.596, 22.363], [2.97, 5.092, 24.117], [9.973, 8.972, 22.658], [8.216, 5.128, 22.174], [2.969, 3.715, 22.652], [8.218, 2.601, 22.367], [1.212, 5.125, 22.171], [9.449, 5.117, 14.726], [1.279, 3.365, 19.024], [6.502, 4.037, 20.505], [9.856, 7.85, 18.534], [0.066, 1.284, 17.44], [2.97, 7.532, 24.183], [5.165, 1.595, 19.025], [4.551, 0.014, 20.02], [9.789, 3.926, 20.507], [6.471, 5.092, 24.131], [2.958, 6.36, 20.271], [6.47, 7.534, 24.188], [6.453, 2.732, 17.883], [6.476, 8.968, 22.66], [8.228, -0.123, 22.176], [1.182, -0.181, 20.05], [8.102, 5.296, 20.088], [6.469, 3.719, 22.657], [7.512, 9.02, 13.23], [9.968, 2.286, 24.185], [2.97, -0.157, 24.125], [8.222, 6.382, 23.759], [2.969, 2.284, 24.183], [7.043, 4.715, 13.318], [9.658, 7.059, 16.768], [1.222, 7.852, 22.361], [9.967, 5.094, 24.127], [2.973, 8.968, 22.658], [5.01, 8.893, 12.745], [5.758, 1.842, 16.218], [3.025, 7.803, 18.689], [8.178, 4.019, 18.379], [10.385, 4.332, 17.175], [3.132, 1.375, 12.039], [9.692, 9.596, 13.505], [7.818, 6.511, 18.361], [4.178, 1.453, 14.027], [2.563, 2.602, 15.232], [6.152, 8.859, 13.865], [1.095, 5.498, 13.074], [8.558, 2.971, 14.015], [5.539, 5.383, 14.715], [1.326, 5.944, 15.544], [8.68, 2.243, 16.134], [1.525, 6.129, 18.172], [0.366, 2.087, 15.02], [2.99, 1.536, 16.946], [4.878, 3.96, 18.334], [9.958, 1.352, 16.048], [1.064, 8.978, 18.514]]}, "run_times": ["melt and quench of 2 cells with the learned potential PET-MAD, 64 runs (166 atoms): 2,109 to 5,119 s each on 4 vCPUs (AMD EPYC, Intel Xeon).", "r²SCAN relaxation, 128 runs (166 atoms): 110 to 1,414 s each on 16 vCPUs (AMD EPYC, Intel Xeon).", "HSE06 single point, 4 runs (166 atoms): 738 to 1,141 s each on 16 vCPUs (Intel Xeon)."]}